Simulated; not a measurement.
{"formula": "SnP2O6", "space_group": "Cc", "property": "relaxed structure and formation energy", "method": {"name": "r²SCAN", "program": "dft", "known_error": "On oxides and halides in our tests, it missed measured formation enthalpies by 0.07 eV per atom and volumes by 1% on average. Its competing phases and elements may have used any of our builds. Put on one zero, their energies agreed within 0.13 meV per atom in nine of ten, but about one magnetic run in fifty ended in another state."}, "notes": ["A learned potential took the relaxation's first steps, and DFT finished it. No distortion of lower symmetry was looked for, except any that an order of spins or orbitals brings, so the crystal may be unstable against one.", "The values with spin–orbit coupling rest on a further run, with no atom moved. All the others leave it out.", "The hull is built from a list of measured and predicted phases of these elements, in the same method. Most of those were relaxed by a learned potential and then loosely by DFT, which in a few left the potential's cell as it was.", "A label such as P1 counts that element's sites, in the structure's order.", "The formation energy is relative to grey Sn, black P (measured enthalpies usually start from red P or else from white P, which lies higher) and O₂ molecules.", "The gap in r²SCAN is typically 20 to 30% too narrow, by our tests."], "structure": {"cell": {"a": 12.898, "b": 6.93, "c": 8.568, "beta": 126.88}, "sites": [["Sn", "4a", 0, 0.1336, 0], ["P", "4a", 0.0762, 0.3701, 0.6307], ["P", "4a", 0.2125, 0.3552, 0.4517], ["O", "4a", 0.0268, 0.1739, 0.6203], ["O", "4a", 0.1335, 0.1961, 0.3103], ["O", "4a", 0.1542, 0.4387, 0.8542], ["O", "4a", 0.1994, 0.3562, 0.6237], ["O", "4a", 0.3547, 0.3541, 0.5487], ["O", "4a", 0.4867, 0.0241, 0.4964]], "relaxed_in": "r²SCAN", "before_relaxation": {"source": "a calculated one from the Open Quantum Materials Database", "space_group": "Cc", "cell": {"a": 12.706, "b": 6.84, "c": 8.321, "beta": 127.84}, "sites": [["Sn", "4a", 0, 0.1279, 0], ["P", "4a", 0.0744, 0.3699, 0.6481], ["P", "4a", 0.22, 0.347, 0.4788], ["O", "4a", 0.0185, 0.1742, 0.6367], ["O", "4a", 0.1436, 0.1832, 0.3298], ["O", "4a", 0.1543, 0.4428, 0.8804], ["O", "4a", 0.2053, 0.3417, 0.6553], ["O", "4a", 0.3669, 0.3549, 0.5847], ["O", "4a", 0.4839, 0.0252, 0.5002]]}}, "values": {"formation_energy_eV_per_atom": -2.109, "energy_above_hull_meV_per_atom": 27, "cohesive_energy_eV_per_atom": 5.12, "band_gap_eV": 4.2, "gap_is_direct": false, "least_direct_gap_eV": 4.44, "density_g_per_cm3": 3.0, "volume_Å3_per_atom": 17.02, "magnetic_order": "none", "formation_energy_with_spin_orbit_eV_per_atom": -2.106, "band_gap_with_spin_orbit_eV": 4.18, "least_direct_gap_with_spin_orbit_eV": 4.39, "dimensions_of_bonding": 3, "is_polar": true, "nearest_neighbours_Å": {"P–O": 1.48, "Sn–O": 2.15}, "neighbours": {"Sn": "4 O at 2.15 to 2.38 Å [SnO₄, all to one side, with angles of 79 to 157°]", "P1 and P2": "4 O at 1.48 to 1.63 Å", "O1, O2, O5 and O6": "1 P at 1.48 to 1.50 Å and 1 Sn at 2.15 to 2.38 Å (P–O–Sn 134 to 145°)", "O3 and O4": "2 P at 1.58 to 1.63 Å (130 to 133° apart)"}, "lowest_mixture_of_other_formulas": [{"formula": "SnP2O7", "space_group": "P-1", "share_of_atoms": 0.794, "formation_energy_eV_per_atom": -2.238, "structure_is_from": "the Materials Project"}, {"formula": "Sn2P2O7", "space_group": "P-1", "share_of_atoms": 0.175, "formation_energy_eV_per_atom": -2.061, "structure_is_from": "the Materials Project"}, {"formula": "P", "share_of_atoms": 0.032}], "energy_above_that_mixture_meV_per_atom": 27}, "measured": ["Measured on Sn(PO3)2 (amorphous): density 3.38 g/cm³ (296 K)."], "notes_on_the_results": {"notes": ["Through its 4 O, Sn shares corners with 4 P. Through its 4 O, each P shares corners with 2 Sn and 2 P (P–O–P 130 to 133°).", "Another structure of this formula, one from the Materials Project in space group Pbca, lies 12 meV per atom below the crystal. That structure has a formation energy of −2.121 eV per atom and 15.9 Å³ per atom, and is listed with 72 atoms in its primitive cell. On its own mesh of k-points, that structure's gap is 4.3 eV in r²SCAN.", "No moments survive from a start with parallel spins.", "The band gap is indirect, from a point near k = (0, 0.44, 0) to the zone-boundary point k = (1, 0, 0). The least direct gap lies at a point near k = (0, 0.67, 0). Here k is in the reciprocal axes of the conventional cell."]}, "run_times": {"relaxation_and_ground_state": ["The learned potential PET-MAD, first guess at the structure, which DFT may not use (18 atoms): 16 s on 4 vCPUs (AMD EPYC).", "r²SCAN single point, 2 runs (18 atoms): 11 s (24 k-points) and 24 s (36 k-points, spin-polarised) on 4 vCPUs (AMD EPYC).", "r²SCAN single point (18 atoms, 135 k-points): 8 s on 16 vCPUs (AMD EPYC).", "r²SCAN relaxation (18 atoms, 36 k-points, 9 steps): 11 s on 16 vCPUs (AMD EPYC).", "r²SCAN single point with band energies, 2 runs (18 atoms, 36 k-points): 12 s (bands at 77 k-points) and 17 s (bands at 43 k-points) on 16 vCPUs (AMD EPYC).", "r²SCAN+SOC single point with band energies (18 atoms, 24 k-points, bands at 13 k-points): 14 s on 16 vCPUs (AMD EPYC).", "Together these used 20 vCPU-minutes."]}}